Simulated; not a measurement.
{"material": "amorphous SiO₂/largely crystalline HfO₂ with an oxide layer of 75% Ba and 25% Ag", "family": "dipole layers between amorphous silica and largely crystalline hafnia", "design": {"dopant": "Ba", "codopant": "Ag", "share": 25}, "added_cations_1e14_per_cm2": {"Ag": 1.81, "Ba": 5.44}, "method": "Learned potentials made this structure. NEP89 quenched the two films, and PET-MAD relaxed them, and then, with every mass set to 25 u, melted the middle of the stack at 5000 K, held it at 3200 K for 4.5 ps, cooled it to 1400 K in 9 ps and then to 100 K, and relaxed it. r²SCAN at 500 eV (PAW, Γ point, dipole correction) then relaxed it for up to 12 steps, towards 0.12 eV/Å. Atoms tagged 0 stayed where the potentials put them, and those tagged 2 moved as one body. The undoped stacks' and crystalline oxides' values were calculated beforehand in the DFT code, with the same PAW files. A threshold shift is the vacuum step of a blank, which is the same stack with a layer of HfO₂, less this stack's.", "check_against_measurements": "This method missed its check: for six elements, differences between mean shifts were 0.32 V off, where 0.25 was allowed and predicting no change gives 0.44. That supports a large change's direction, and not its size. The other quantities are unchecked. No measured shift was compared for Ag. No measured shift was compared for Ba.", "limits": "There is no silicon channel, gate metal or fixed charge, and the layer was put at the interface by hand. The potentials have no explicit long-range electrostatics. PET-MAD's energies favour large dipoles more than r²SCAN's do, so it probably exaggerates differences between layers. The slab's free faces can set its gap. The melt's height is fixed by an assumed volume for each oxide, which the added thickness mostly repeats.", "note": "This is one small glass. Its step scatters from glass to glass by 0.6 to 1.2 V, depending on the layer, so only the mean of many is a prediction. A state's shares are as the DFT code divides it among the atoms, and another division would give other shares.", "zero_of_the_shifts": "The blank only adds HfO₂ to HfO₂, which should shift nothing, yet its vacuum step lies 0.26 ± 0.05 V from that of the stack with no layer, for an unknown cause. So the zero of these shifts is unsure by about that much, and those from the blank were mostly more negative than the measured ones.", "threshold_shift_of_all_cells_V": {"mean": -1.365, "standard_error": 0.095, "cells": 126, "mean_from_the_stack_with_no_layer": -1.102}, "r2SCAN": {"vacuum_step_hafnia_less_silica_eV": 1.302, "slab_gap_eV": 2.829, "highest_filled_state_shares": {"O": 0.95, "Si": 0.0, "Hf": 0.04, "Ag": 0.0, "Ba": 0.0}, "lowest_empty_state_shares": {"O": 0.69, "Si": 0.22, "Hf": 0.0, "Ag": 0.07, "Ba": 0.01}, "threshold_shift_V": -2.447, "largest_force_left_eV_per_angstrom": 0.101, "dopants": {"Ag": {"effective_coordination_number": 2.34, "oxygen_bond_angstrom": 2.144, "share_of_its_oxygens_on_Si": 1.0, "share_of_its_oxygens_on_Hf": 0.0}, "Ba": {"effective_coordination_number": 4.72, "oxygen_bond_angstrom": 2.656, "share_of_its_oxygens_on_Si": 0.42, "share_of_its_oxygens_on_Hf": 0.58}}, "Si_O_Si_bridges": 44, "oxygens_on_one_Si": 7, "O_O_bonds": 0}, "structure_from_the_learned_potentials": {"cell_angstrom": [10.5, 10.5, 29.0], "elements": "O O O O O O O O O Si O O Si Si O Si Si Si O O O O O O O Si O O O O O Si O O O O O O O O O O Si Si Si O Si O O O Si O O O Si Si O O Si Si Si O Si O Si Si O O Si O Si Si O Hf O O Hf Hf Hf O O Hf Hf O O O O Hf O O O O Hf Hf Hf Hf Hf O O O O Hf Hf O O O Hf O Hf O O O Hf Hf O O Hf O O Hf O Hf O O O Hf Hf O O O O O O Hf O O O O O O O O O O O O Ag Ba O O Ba Ba O O Ba Ag Ba O Ba", "tags": "011011101101010001010010001001110010000111001101111111010001000001001111211122121221111211221111112221122222122211212222221212211111221222121111111111111111111", "positions_angstrom": [[2.528, 2.356, 7.582], [2.349, 7.941, 10.836], [9.525, 0.387, 10.21], [9.384, 2.866, 5.309], [3.817, 2.111, 12.824], [9.076, 2.023, 12.144], [6.489, 5.762, 13.393], [5.701, 1.542, 7.967], [5.205, 1.883, 10.563], [2.443, 8.523, 9.381], [9.777, 0.232, 5.579], [0.413, 6.326, 11.611], [1.121, 2.605, 8.356], [10.358, 1.494, 13.124], [4.651, 5.591, 5.039], [5.046, 5.304, 8.193], [5.757, 1.38, 6.354], [10.006, 9.555, 9.497], [10.267, 6.33, 7.394], [9.984, 0.6, 14.364], [6.161, 8.542, 7.697], [0.676, 4.146, 8.199], [2.325, 7.141, 13.362], [8.3, 8.687, 6.027], [2.06, 7.514, 8.18], [2.782, 2.344, 5.963], [3.098, 0.492, 10.765], [6.246, 7.569, 5.254], [6.214, 5.723, 7.162], [9.762, 8.114, 10.1], [1.221, 9.837, 9.563], [9.58, 6.615, 10.768], [2.756, 3.814, 5.275], [6.211, 10.37, 5.88], [7.585, 2.207, 9.833], [10.495, 1.789, 7.514], [9.468, 9.701, 8.033], [2.093, 6.323, 5.87], [4.251, 1.66, 5.741], [3.893, 9.077, 8.968], [1.19, 2.086, 9.873], [6.091, 8.652, 10.329], [6.706, 8.83, 6.2], [8.045, 3.649, 5.895], [2.019, 6.693, 11.882], [5.012, 10.267, 12.236], [3.29, 5.213, 5.858], [6.708, 8.405, 12.891], [0.842, 0.631, 12.08], [4.884, 6.634, 9.128], [4.283, 1.157, 11.679], [5.612, 4.004, 9.032], [7.417, 0.088, 11.52], [8.256, 6.653, 11.656], [1.117, 7.121, 6.909], [8.342, 1.255, 10.926], [1.428, 1.684, 5.314], [7.371, 4.934, 5.067], [9.78, 4.975, 8.161], [1.545, 0.726, 10.666], [6.162, 5.963, 5.556], [6.855, 2.518, 5.919], [9.676, 9.382, 6.462], [8.59, 4.231, 7.335], [10.389, 1.69, 5.883], [5.288, 8.217, 9.003], [3.717, 4.89, 7.388], [0.492, 8.458, 6.217], [6.315, 9.446, 11.717], [9.325, 5.473, 9.631], [6.022, 2.44, 9.303], [7.543, 6.957, 13.115], [3.496, 9.137, 23.961], [3.44, 4.388, 18.476], [10.496, 5.489, 20.249], [5.762, 2.826, 18.056], [1.747, 2.736, 23.531], [1.748, 7.986, 23.528], [10.453, 4.531, 18.289], [6.999, 6.696, 23.897], [2.926, 8.688, 16.645], [3.496, 5.322, 22.43], [5.247, 7.985, 23.529], [0.084, 8.059, 19.786], [4.605, 1.256, 15.638], [5.178, 0.302, 18.28], [6.956, 5.55, 20.328], [0.001, 0.072, 22.43], [6.977, 0.212, 20.287], [3.5, 5.575, 20.297], [10.495, 3.887, 23.954], [5.246, 9.452, 22.141], [1.874, 1.499, 19.753], [5.286, 1.648, 19.818], [6.926, 9.424, 18.496], [8.612, 1.512, 19.77], [5.222, 6.908, 19.775], [6.968, 8.036, 20.074], [10.498, 6.698, 23.897], [3.498, 1.447, 23.903], [1.748, 4.201, 22.139], [3.539, 9.492, 18.32], [6.318, 1.361, 16.631], [8.75, 9.456, 22.137], [1.749, 1.474, 21.949], [8.75, 6.727, 21.943], [8.747, 2.734, 23.524], [10.498, 9.139, 23.955], [7.098, 4.26, 18.816], [6.994, 3.885, 23.95], [5.244, 1.473, 21.943], [6.998, 1.446, 23.894], [8.79, 7.114, 19.709], [1.644, 6.923, 19.93], [5.247, 6.724, 21.945], [7.958, 0.749, 18.031], [5.246, 2.735, 23.524], [8.747, 4.204, 22.136], [8.753, 1.476, 21.941], [10.497, 5.321, 22.429], [1.75, 6.723, 21.945], [6.998, 0.069, 22.428], [1.406, 3.117, 18.589], [3.497, 3.888, 23.956], [3.297, 8.078, 19.738], [6.996, 5.321, 22.428], [3.497, 0.07, 22.434], [8.618, 5.651, 18.269], [8.562, 8.391, 18.11], [6.736, 9.853, 16.265], [5.284, 8.224, 18.186], [8.98, 3.169, 18.672], [1.75, 9.45, 22.137], [8.749, 7.988, 23.525], [3.627, 2.804, 19.735], [3.497, 6.696, 23.9], [10.498, 1.446, 23.9], [5.245, 4.202, 22.134], [3.535, 0.299, 20.312], [6.998, 9.137, 23.954], [1.805, 5.764, 18.278], [10.482, 0.791, 20.192], [6.988, 2.814, 20.242], [5.282, 5.387, 18.387], [8.626, 7.066, 14.266], [7.135, 2.766, 15.52], [2.011, 3.84, 12.441], [8.916, 4.278, 14.57], [3.314, 4.181, 16.504], [0.124, 4.576, 16.35], [1.882, 2.003, 16.01], [1.978, 6.38, 15.742], [0.584, 2.838, 13.638], [2.898, 5.438, 11.33], [9.134, 9.163, 15.736], [4.823, 5.716, 12.118], [4.975, 3.646, 14.577], [2.09, 0.433, 18.109], [4.654, 9.277, 14.874]]}, "structure_after_r2SCAN": {"cell_angstrom": [10.5, 10.5, 29.0], "elements": "O O O O O O O O O Si O O Si Si O Si Si Si O O O O O O O Si O O O O O Si O O O O O O O O O O Si Si Si O Si O O O Si O O O Si Si O O Si Si Si O Si O Si Si O O Si O Si Si O Hf O O Hf Hf Hf O O Hf Hf O O O O Hf O O O O Hf Hf Hf Hf Hf O O O O Hf Hf O O O Hf O Hf O O O Hf Hf O O Hf O O Hf O Hf O O O Hf Hf O O O O O O Hf O O O O O O O O O O O O Ag Ba O O Ba Ba O O Ba Ag Ba O Ba", "tags": "011011101101010001010010001001110010000111001101111111010001000001001111211122121221111211221111112221122222122211212222221212211111221222121111111111111111111", "positions_angstrom": [[2.528, 2.356, 7.582], [2.379, 7.888, 10.867], [9.448, 0.33, 10.196], [9.384, 2.866, 5.309], [3.757, 2.249, 12.681], [8.98, 2.062, 12.024], [6.462, 5.733, 13.363], [5.701, 1.542, 7.967], [5.153, 1.807, 10.502], [2.432, 8.496, 9.418], [9.777, 0.232, 5.579], [0.429, 6.267, 11.53], [1.121, 2.605, 8.356], [10.198, 1.502, 13.054], [4.651, 5.591, 5.039], [5.046, 5.304, 8.193], [5.757, 1.38, 6.354], [9.972, 9.506, 9.51], [10.267, 6.33, 7.394], [9.622, 0.676, 14.268], [6.161, 8.542, 7.697], [0.676, 4.146, 8.199], [2.276, 6.916, 13.377], [8.3, 8.687, 6.027], [2.06, 7.514, 8.18], [2.782, 2.344, 5.963], [3.029, 0.444, 10.816], [6.246, 7.569, 5.254], [6.214, 5.723, 7.162], [9.719, 8.055, 10.064], [1.183, 9.788, 9.599], [9.554, 6.57, 10.778], [2.756, 3.814, 5.275], [6.211, 10.37, 5.88], [7.543, 2.193, 9.775], [10.495, 1.789, 7.514], [9.468, 9.701, 8.033], [2.093, 6.323, 5.87], [4.251, 1.66, 5.741], [3.864, 9.075, 8.962], [1.158, 2.042, 9.858], [6.036, 8.666, 10.352], [6.706, 8.83, 6.2], [8.045, 3.649, 5.895], [2.029, 6.571, 11.853], [4.94, 10.278, 12.274], [3.29, 5.213, 5.858], [6.676, 8.381, 12.889], [0.715, 0.579, 12.076], [4.875, 6.644, 9.102], [4.237, 1.162, 11.676], [5.588, 3.999, 9.027], [7.329, 0.092, 11.507], [8.274, 6.629, 11.711], [1.117, 7.121, 6.909], [8.258, 1.219, 10.868], [1.428, 1.684, 5.314], [7.371, 4.934, 5.067], [9.78, 4.975, 8.161], [1.485, 0.697, 10.696], [6.162, 5.963, 5.556], [6.855, 2.518, 5.919], [9.676, 9.382, 6.462], [8.59, 4.231, 7.335], [10.389, 1.69, 5.883], [5.27, 8.231, 9.014], [3.717, 4.89, 7.388], [0.492, 8.458, 6.217], [6.24, 9.444, 11.772], [9.281, 5.443, 9.618], [5.982, 2.432, 9.302], [7.52, 6.945, 13.164], [2.343, 8.934, 23.835], [2.208, 4.242, 18.401], [9.336, 5.299, 20.114], [4.788, 2.561, 17.85], [0.594, 2.533, 23.405], [0.594, 7.782, 23.403], [9.3, 4.318, 18.162], [5.845, 6.493, 23.772], [1.836, 8.542, 16.443], [2.343, 5.118, 22.305], [4.094, 7.782, 23.404], [-1.104, 7.878, 19.699], [3.576, 1.1, 15.476], [4.073, 0.064, 18.103], [5.823, 5.355, 20.204], [-1.153, -0.131, 22.304], [5.834, -0.008, 20.131], [2.317, 5.387, 20.164], [9.341, 3.684, 23.829], [4.092, 9.249, 22.016], [0.747, 1.284, 19.653], [4.167, 1.406, 19.676], [5.806, 9.159, 18.363], [7.484, 1.272, 19.658], [4.084, 6.676, 19.648], [5.822, 7.823, 19.946], [9.344, 6.494, 23.771], [2.345, 1.244, 23.778], [0.594, 3.998, 22.013], [2.423, 9.273, 18.166], [5.285, 1.088, 16.465], [7.596, 9.253, 22.012], [0.596, 1.271, 21.823], [7.597, 6.524, 21.817], [7.594, 2.531, 23.398], [9.345, 8.936, 23.829], [5.981, 4.017, 18.727], [5.841, 3.682, 23.824], [4.09, 1.27, 21.817], [5.845, 1.243, 23.768], [7.634, 6.869, 19.6], [0.456, 6.754, 19.811], [4.094, 6.521, 21.82], [6.947, 0.443, 17.888], [4.092, 2.532, 23.398], [7.593, 4.001, 22.01], [7.599, 1.273, 21.816], [9.343, 5.118, 22.303], [0.596, 6.52, 21.82], [5.844, -0.134, 22.302], [0.292, 2.952, 18.544], [2.344, 3.685, 23.831], [2.13, 7.867, 19.566], [5.843, 5.118, 22.303], [2.344, -0.133, 22.309], [7.473, 5.399, 18.14], [7.422, 8.11, 17.959], [5.706, 9.608, 16.09], [4.152, 7.974, 18.041], [7.872, 2.928, 18.602], [0.597, 9.246, 22.011], [7.595, 7.784, 23.4], [2.544, 2.577, 19.5], [2.344, 6.493, 23.775], [9.344, 1.243, 23.775], [4.091, 3.999, 22.009], [2.421, 0.102, 20.172], [5.844, 8.934, 23.828], [0.583, 5.625, 18.114], [9.35, 0.578, 20.071], [5.836, 2.586, 20.14], [4.137, 5.122, 18.304], [8.568, 7.111, 14.338], [6.237, 2.401, 15.331], [1.878, 3.724, 12.26], [8.084, 3.72, 14.364], [2.205, 4.087, 16.425], [-0.972, 4.239, 16.229], [1.0, 1.813, 16.031], [0.708, 6.234, 15.534], [0.436, 2.834, 13.533], [2.904, 5.35, 11.239], [8.291, 9.349, 15.91], [4.824, 5.547, 12.1], [4.102, 3.688, 14.824], [0.914, 0.18, 18.029], [3.64, 9.021, 14.716]]}, "run_times": ["melt and quench of 2 cells with the learned potential PET-MAD, 64 runs (159 atoms): 2,078 to 5,082 s each on 4 vCPUs (AMD EPYC, Intel Xeon).", "r²SCAN relaxation, 126 runs (159 atoms): 127 to 819 s each on 16 vCPUs (AMD EPYC, Intel Xeon).", "HSE06 single point, 4 runs (159 atoms): 568 to 1,014 s each on 16 vCPUs (AMD EPYC, Intel Xeon)."]}